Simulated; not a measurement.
{"formula": "Cu2V2O7", "space_group": "C2/c", "property": "band gap", "method": {"name": "HSE06, without phonons or spin–orbit coupling", "program": "dft", "known_error": "In our tests on nine magnetic oxides of copper, HSE06's gap was always wider than the measured one, by 1.4 eV on average."}, "notes": ["HSE06's band edges were sought on its k-mesh, at points where the ground state's bands lie at or near their edges, and where its own levels pointed to a narrower gap. So a place that symmetry doesn't fix is usually taken from those bands, and is only rough.", "Excitations within a partly filled d shell can absorb light far below this gap.", "Coordinates of k are in the reciprocal axes of the conventional cell.", "The remaining notes are on the crystal's structure and ground state.", "r²SCAN can choose the wrong magnetic order, or give one to a crystal that really has none."], "caution": "The crystal's structure or ground state is in some doubt; see the notes after the results.", "values": {"band_gap_eV": 3.57, "gap_type": "indirect", "valence_top_at": "zone-boundary point k = (0, 1, 0)", "conduction_bottom_at": "zone-boundary point k = (0, 0, 0.5)", "least_direct_gap_eV": 3.71, "least_direct_gap_at": "near k = (0.24, 0, −0.49)", "sizes_of_the_largest_moments_within_atomic_spheres_μB": {"Cu": 0.76}}, "measured": ["The measured optical gap is 1.91 eV, at 0.11 GPa, at room temperature, by optical absorption, on a single crystal, taken here to be of the form with space group C2/c (Turnbull et al., Inorganic Chemistry, 2022).", "A measured optical gap includes the effect of vibrations, which usually narrow it, by as much as 1 eV in the widest gaps. The exciton's binding lowers it too, and only some calculations include that. It can lie above a calculated one where the gap is indirect or forbidden, or where it is read from a Tauc plot, which depends on the kind of transition that is assumed.", "Measured: band gap 1.91 eV (optical absorption edge).", "Measured: band gap 2.22 eV (powder, diffuse reflectance).", "Measured on Cu2V2O7 (Fdd2): ordered moment 0.84 μB (for Cu, 5 K, neutron powder diffraction)."], "structure": {"cell": {"a": 7.75, "b": 7.951, "c": 10.087, "beta": 109.86}, "sites": [["Cu", "8f", 0.1889, 0.0714, 0.4856], ["V", "8f", 0.2211, 0.2797, 0.7861], ["O", "4e", 0, 0.6307, 0.25], ["O", "8f", 0.1237, 0.0903, 0.1023], ["O", "8f", 0.2741, 0.405, 0.1371], ["O", "8f", 0.2394, 0.2512, 0.3731]], "relaxed_in": "r²SCAN", "starting_structure": "a calculated one from the Materials Project"}, "ground_state": {"method": "r²SCAN", "program": "dft", "energy_above_hull_meV_per_atom": 0, "band_gap_eV": 1.37, "magnetic_order": "antiferromagnetic"}, "notes_on_the_results": {"notes": ["The remaining notes are on the crystal's structure and ground state.", "The crystal's relaxation moved far from the starting structure."]}, "run_times": {"this_property": ["HSE06 single point with band energies (22 atoms, 30 k-points, bands at 5 k-points, spin-polarised): 2.3 min on 16 vCPUs (AMD EPYC)."]}}